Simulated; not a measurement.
{"formula": "BaPtBiSb", "space_group": "Cmcm", "property": "Bader charges", "method": {"name": "r²SCAN+rVV10, with Bader's analysis of the density", "program": "our DFT code", "known_error": "In our tests on over 100 crystals, our DFT code's and VASP's mean charges of an element differed by 0.01 e in the median, and by about 0.3 e at most, in perchlorates, where our DFT code's match a calculation with all the electrons."}, "notes": ["A Bader charge is not an oxidation state: in a salt it's usually smaller, and in an alloy it also counts how the atoms share the space.", "Our own script averages the atoms' charges, and gives any maximum of the density on a bond between two like atoms of a non-metal or metalloid to those atoms.", "Electrons between the atoms, as in an electride, count as an atom's unless the density has a maximum there.", "The values leave out spin–orbit coupling."], "structure": {"cell": {"a": 4.933, "b": 18.672, "c": 5.059}, "sites": [["Ba", "4c", 0, 0.1044, 0.25], ["Pt", "4c", 0, 0.3192, 0.25], ["Bi", "4c", 0, 0.7486, 0.25], ["Sb", "4c", 0, 0.4596, 0.25]], "relaxed_in": "r²SCAN+rVV10", "starting_structure": "a calculated one from the Open Quantum Materials Database"}, "values": {"mean_charges_e": {"Ba": 1.3, "Pt": -1.05, "Bi": 0.26, "Sb": -0.51}, "mean_basin_volumes_Å3": {"Ba": 28.0, "Pt": 27.0, "Bi": 26.2, "Sb": 35.4}}, "ground_state": {"method": "r²SCAN+rVV10", "program": "our DFT code", "energy_above_hull_meV_per_atom": 35, "magnetic_order": "none"}, "notes_on_the_results": {"notes": ["The remaining notes are on the crystal's structure and ground state.", "The crystal lies 35 meV per atom above another structure of this formula, one from OQMD in space group Cmcm too but with its atoms arranged differently."]}, "run_times": {"this_property": ["Our DFT code, r²SCAN+rVV10 single point with Bader charges (8 atoms, 400 k-points): 16 s on 16 vCPUs (Intel Xeon)."]}}